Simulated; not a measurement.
{"formula": "ZnCrF5", "space_group": "C2/c", "property": "band gap", "method": {"name": "HSE06, without phonons or spin–orbit coupling", "program": "dft", "known_error": "In our tests on 44 magnetic insulators of 3d metals, HSE06 missed the measured gap, mostly an edge of absorption, by 0.7 eV on average, and was usually too wide."}, "notes": ["Excitations within a partly filled d shell can absorb light far below this gap.", "Coordinates of k are in the reciprocal axes of the conventional cell.", "The remaining notes are on the crystal's structure and ground state.", "r²SCAN+U can choose the wrong magnetic order, or give one to a crystal that really has none."], "caution": "The crystal's structure or ground state is in some doubt; see the notes after the results.", "values": {"band_gap_eV": 4.75, "gap_type": "direct", "valence_top_at": "zone-boundary point k = (1, 0, 0)", "conduction_bottom_at": "zone-boundary point k = (1, 0, 0)", "least_direct_gap_eV": 4.75, "sizes_of_the_largest_moments_within_atomic_spheres_μB": {"Cr": 2.42}}, "structure": {"cell": {"a": 8.346, "b": 6.166, "c": 7.328, "beta": 115.73}, "sites": [["Zn", "4e", 0, 0.4771, 0.25], ["Cr", "4a", 0, 0, 0], ["F", "4e", 0, 0.0996, 0.25], ["F", "8f", 0.0303, 0.3, 0.9646], ["F", "8f", 0.2477, 0.052, 0.6367]], "relaxed_in": "r²SCAN+U (U = 1 eV on Cr)", "starting_structure": "a calculated one from the Materials Project"}, "ground_state": {"method": "r²SCAN+U", "program": "dft", "energy_above_hull_meV_per_atom": 48, "band_gap_eV": 3.02, "magnetic_order": "ferromagnetic", "kind_of_order_is_decided_in_this_method": false}, "notes_on_the_results": {"notes": ["Both edges belong to the majority spin.", "The remaining notes are on the crystal's structure and ground state.", "The magnetic order is undecided, since the lowest states are too close to rank with confidence.", "The gap depends on the order: in r²SCAN+U and on the same k-points, another state, with opposed spins and no net moment, has a gap that is 0.50 eV wider."]}, "run_times": {"this_property": ["HSE06 single point with band energies (14 atoms, 45 k-points, bands at 7 k-points, spin-polarised): 47 s on 16 vCPUs (Intel Xeon)."]}}